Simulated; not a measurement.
{"formula": "Na3In3CrBr8", "space_group": "C2/m", "property": "magnetic ground state among collinear orders", "method": {"name": "r²SCAN+U+rVV10 (U = 1 eV on Cr)", "program": "dft", "known_error": "On oxides and halides with a U in our tests, it told rightly whether a magnet has a net moment or is an antiferromagnet in 158 of 184, missed measured ordered moments by 0.3 μB on average, and gave an order to 10 of 11 that really have none. Its competing phases and elements may have used any of our builds. Put on one zero, their energies agreed within 0.13 meV per atom in nine of ten, but about one magnetic run in fifty ended in another state."}, "notes": ["The moments are spins alone, and a site's is that within a sphere whose radius is about 0.4 of its atom's shortest bond.", "In our tests on five chlorides and bromides, the gap in r²SCAN with a U was up to 1.5 eV too narrow.", "With a U, an order of the d orbitals can distort a crystal far more than it really does."], "caution": "Some of these results are doubtful; see the notes after them.", "values": {"magnetic_order": "ferromagnetic", "kind_of_order_is_decided_in_this_method": false, "net_moment_μB_per_formula_unit": 4.0, "magnetisation_T": 0.1, "site_moments_μB": {"Cr": 3.61}, "list_of_orders": [{"order": "spins opposed in none of the Cr–Cr pairs at 8.32 Å, none at 8.39 Å and all at 9.08 Å", "energy_meV_per_magnetic_atom": -0.1}, {"order": "parallel spins", "energy_meV_per_magnetic_atom": 0}, {"order": "spins opposed in all of the Cr–Cr pairs at 8.32 Å, half at 8.39 Å and half at 9.08 Å", "energy_meV_per_magnetic_atom": 0.2}, {"order": "spins opposed in none of the Cr–Cr pairs at 8.32 Å, all at 8.39 Å and none at 9.08 Å", "energy_meV_per_magnetic_atom": 0.6}]}, "structure": {"cell": {"a": 14.575, "b": 8.324, "c": 9.087, "beta": 122.22}, "sites": [["Na", "2a", 0, 0, 0], ["Na", "4e", 0.25, 0.25, 0], ["In", "2d", 0, 0.5, 0.5], ["In", "4f", 0.25, 0.25, 0.5], ["Cr", "2b", 0, 0.5, 0], ["Br", "4i", 0.2377, 0, 0.2138], ["Br", "4i", 0.2562, 0, 0.7785], ["Br", "8j", 0.0101, 0.2786, 0.8084]], "relaxed_in": "r²SCAN+U+rVV10 (U = 1 eV on Cr)", "starting_structure": "a calculated one from the Alexandria database"}, "ground_state": {"method": "r²SCAN+U+rVV10", "program": "dft", "energy_above_hull_meV_per_atom": 58}, "notes_on_the_results": {"notes": ["By their coarse meshes of k-points, the list's energies can be several meV off.", "The crystal's relaxation began in space group R-3m with 15 atoms in the primitive cell, and didn't keep that symmetry.", "The magnetic order is undecided, since the lowest states are too close to rank with confidence. One of them has opposed spins and no net moment, and the values are for another. The spins lie 8.3 Å or more apart and hardly couple, so they would be paramagnetic at all but the lowest temperatures.", "No state is clearly lower than this one, of those found from five collinear starts. The list's distances and energies, per Cr, are from rougher runs with fewer k-points, on the structure relaxed from parallel spins. With the full k-points, and relaxed only where that promised a gain, the best other state lies 0.1 meV per Cr lower. That is so slight that parallel spins are shown by convention. The gap depends on the order: in r²SCAN+U+rVV10 and on the same k-points, another state, with opposed spins and no net moment, has a gap that is 0.09 eV wider. In the rougher runs, an opposed order at +0.2 meV per Cr has a gap in r²SCAN+U+rVV10 that is 0.15 eV wider than parallel spins'. The list leaves out further states, from +1.0 up.", "The electrons with a U may settle in several states, and this is the lowest that a search found in this cell. The orbitals with a U have less symmetry than the starting structure, and the atoms were free to follow. A run that starts from free atoms' orbitals, with high parallel spins, ends instead in a metal. That lies 11 meV per atom above the lowest state that a search of the orbitals finds, with both on a starting guess that a learned potential had relaxed and DFT hadn't."]}}